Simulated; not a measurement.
{"formula": "C4H12Cl4FeP", "space_group": "P6_3mc", "property": "altermagnetism and spin splitting", "method": {"name": "r²SCAN+rVV10", "program": "dft", "known_error": "Its classing of a given order agreed with a second analysis for all 137 antiferromagnets in our tests, so it is as sure as the calculated order and structure."}, "notes": ["The remaining notes are on the crystal's structure and ground state.", "Without a U, the gap in r²SCAN+rVV10 of a compound with moments on an open d shell can be several times too narrow.", "r²SCAN+rVV10 can choose the wrong magnetic order, or give one to a crystal that really has none."], "structure": {"cell": {"a": 7.472, "c": 12.114}, "sites": [["Fe", "2a", 0, 0, -0.0035], ["C", "2b", "1/3", "2/3", 0.0951], ["C", "6c", 0.4635, 0.5365, 0.2914], ["P", "2b", "1/3", "2/3", 0.2425], ["H", "6c", 0.2537, 0.7463, 0.0658], ["H", "6c", 0.4632, 0.5368, 0.3814], ["H", "12d", -0.0051, 0.3779, 0.2608], ["Cl", "2a", 0, 0, 0.3148], ["Cl", "6c", 0.1611, 0.8389, 0.5542]], "relaxed_in": "r²SCAN+rVV10", "starting_structure": "a calculated one from the Materials Project"}, "values": {"is_altermagnet": false, "largest_spin_moment_within_a_sphere_μB": 3.78, "best_other_order_less_best_altermagnet_meV_per_magnetic_atom": -4.2}, "ground_state": {"method": "r²SCAN+rVV10", "program": "dft", "energy_above_hull_meV_per_atom": 0, "magnetic_order": "antiferromagnetic"}, "notes_on_the_results": {"notes": ["In the calculated order, spins are parallel out to 6.06 Å, and opposed in 2/3 of the Fe–Fe pairs at 7.47 Å and in 2/3 at 9.62 Å. The real crystal's pattern can be another.", "It isn't an altermagnet, since a translation takes one spin's atoms to the other's, which makes the two spins' bands the same at every k-point. Of the orders that were searched, the best altermagnet lies 4.2 meV per Fe higher. That compares the best order of each sort on the structure and k-points of the search's rougher runs, and so leaves out what each gains by relaxing."]}}